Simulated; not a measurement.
{"formula": "ScPSe4", "space_group": "C2/m", "property": "lattice thermal conductivity", "of": {"temperature_K": 300}, "method": {"name": "the phonons' Boltzmann equation with three-phonon, four-phonon and isotope scattering, and wave-like tunnelling between branches, on forces from r²SCAN+rVV10", "program": "The DFT code, phono3py 4.13 and FourPhonon 1.3, with our own scripts for the force constants", "known_error": "In our test of r²SCAN+rVV10 near 300 K on 14 crystals of layers or chains, and none of molecules, it was typically a factor of 1.4 from the measured value, and mostly too high."}, "notes": ["The crystal is taken as perfectly ordered, and any mixing of its elements on one kind of site, as in a solid solution, would usually lower the conductivity, and greatly if their masses differ widely.", "The conductivity is a mean over directions, for the perfect lattice as it is at 0 K, whether or not that survives to this temperature.", "The force constants were fitted to the forces in 118 randomly displaced supercells, with Born charges found by perturbation theory with r²SCAN.", "Across weak bonds the value is the least sure: in three layered crystals, other random supercells moved it by 11 to 24%, and the ratio of the best direction to the worst by up to 37%.", "The strongest bonds set the cubic forces' share, which says little of a loosely held atom.", "The carriers' medians are weighted by the heat that each mode carries, and that of the free path needn't be the product of the other two. These medians follow whichever modes still carry the heat, so more scattering can raise them.", "The carriers' speed along a direction is only its part that way, and the figures that name no direction are of the mean.", "Branches are counted from the lowest at each wavevector.", "The phonons' mesh has 810 wavevectors, and a listed mode's share of the heat is that of all its equivalent wavevectors together. The modes nearest Γ also stand for the longer waves that the mesh misses, so their shares, and those of the lowest frequencies, depend on the mesh.", "Tunnelling between branches is in the conductivity, and is left out of the shares of the heat and of the medians.", "An element's sites are numbered in the order in which the structure lists them.", "Wavevectors q are in the reciprocal axes of the conventional cell."], "caution": "The crystal's structure or ground state is in some doubt; see the notes after the results.", "structure": {"cell": {"a": 11.754, "b": 7.956, "c": 6.62, "beta": 91.26}, "sites": [["Sc", "4g", 0, 0.2467, 0], ["P", "4i", 0.1996, 0, 0.8262], ["Se", "4i", 0.1424, 0, 0.1448], ["Se", "4i", 0.3922, 0, 0.785], ["Se", "8j", 0.1308, 0.2254, 0.6799]], "relaxed_in": "r²SCAN+rVV10", "starting_structure": "a calculated one from the Open Quantum Materials Database"}, "values": {"conductivity_W_per_m_K": 1.8, "conductivity_by_axis_W_per_m_K": {"a": 3.1, "b": 1.7, "c": 0.71}, "isotopically_pure_conductivity_W_per_m_K": 1.9, "conductivity_in_100_nm_grains_W_per_m_K": 1.4, "conductivity_by_axis_within_one_100_nm_grain_W_per_m_K": {"a": 2.4, "b": 1.3, "c": 0.49}, "frequency_below_which_heat_is_carried_in_100_nm_grains_cm-1": {"50%": 43, "90%": 135}, "percent_of_heat_by_the_lowest_three_branches_in_100_nm_grains": 54, "lattice_thermal_diffusivity_mm2_per_s": 1.2, "isochoric_heat_capacity_MJ_per_m3_K": 1.47, "heat_carriers": {"median_free_path_nm": 17, "median_speed_km_per_s": 1.5, "median_lifetime_ps": 11, "percent_of_heat_capacity_that_carries_half_the_heat": 2.0}, "heat_carriers_along_the_best_direction": {"median_speed_km_per_s": 1.3, "median_lifetime_ps": 9.3, "percent_of_heat_capacity_that_carries_half_the_heat": 1.8}, "heat_carriers_along_the_worst_direction": {"median_speed_km_per_s": 1.1, "median_lifetime_ps": 19, "percent_of_heat_capacity_that_carries_half_the_heat": 0.28}, "frequency_below_which_heat_is_carried_cm-1": {"50%": 34, "90%": 128}, "percent_of_heat_by_frequency_cm-1": {"0 to 20": 23, "20 to 40": 34, "40 to 60": 13, "60 to 80": 10, "80 to 100": 6, "100 to 120": 3, "120 to 140": 5, "140 to 160": 3, "over 160": 4}, "percent_of_heat_by_branch": {"1": 20, "2": 24, "3": 19, "4": 6, "5": 2, "6": 3, "7 to 36": 25}, "modes_that_carry_the_most_heat": [{"branch": 3, "at": "q = (1/5, 0, 0)", "equivalent_wavevectors": 2, "frequency_cm-1": 24, "speed_km_per_s": 4.0, "lifetime_ps": 38, "percent_of_heat": 2.4}, {"branch": 3, "at": "q = (0, 1/9, 0)", "equivalent_wavevectors": 2, "frequency_cm-1": 15, "speed_km_per_s": 3.2, "lifetime_ps": 68, "percent_of_heat": 2.0}, {"branch": 2, "at": "q = (1/5, 1/9, 0)", "equivalent_wavevectors": 4, "frequency_cm-1": 15, "speed_km_per_s": 2.0, "lifetime_ps": 73, "percent_of_heat": 1.9}, {"branch": 2, "at": "q = (0, 1/9, 0)", "equivalent_wavevectors": 2, "frequency_cm-1": 12, "speed_km_per_s": 2.5, "lifetime_ps": 100, "percent_of_heat": 1.9}, {"branch": 2, "at": "q = (1/5, 0, 0)", "equivalent_wavevectors": 2, "frequency_cm-1": 13, "speed_km_per_s": 2.2, "lifetime_ps": 67, "percent_of_heat": 1.3}, {"branch": 2, "at": "q = (0, 1/9, 1/9)", "equivalent_wavevectors": 4, "frequency_cm-1": 16, "speed_km_per_s": 2.3, "lifetime_ps": 39, "percent_of_heat": 1.3}, {"branch": 3, "at": "q = (0, 0, 1/9)", "equivalent_wavevectors": 2, "frequency_cm-1": 14, "speed_km_per_s": 2.4, "lifetime_ps": 54, "percent_of_heat": 1.2}, {"branch": 3, "at": "q = (0, 1/9, 1/9)", "equivalent_wavevectors": 4, "frequency_cm-1": 18, "speed_km_per_s": 2.5, "lifetime_ps": 30, "percent_of_heat": 1.2}], "heat_capacity_weighted_anharmonic_linewidth_percent_of_frequency": 1.6, "cubic_forces_at_classical_thermal_displacements_percent_of_harmonic": 18, "four_phonon_percent_of_heat_carrying_phonons_scattering": 12, "tunnelling_percent_of_conductivity": 6}, "ground_state": {"method": "r²SCAN+rVV10", "program": "dft", "energy_above_hull_meV_per_atom": 0, "magnetic_order": "none"}, "notes_on_the_results": {"notes": ["The conductivity would be 15% higher without four-phonon scattering, and 2% lower in the relaxation-time approximation.", "Our own correction for the longest sound waves, which phono3py's mesh samples poorly, gives 9% of the conductivity.", "The grains' walls are taken to scatter every phonon. The conductivity in grains includes 0.11 W/(m K) of tunnelling, which was calculated again with the walls' scattering added to the modes' widths. The values by axis within one grain include tunnelling.", "Tunnelling isn't calculated again for the mean values without four-phonon scattering and with one isotope of each element, but is held at 0.11 W/(m K).", "By the fitted force constants, the lowest optical mode at Γ is 32 cm⁻¹, with 93% of its kinetic energy on Se (78% on Se3 and 10% on Se1); and the lowest mode of the waves that double the cell, at q = (0, 0, 1/2), is 18 cm⁻¹, moving the atoms mostly along b, with 82% of its kinetic energy on Se (48% on Se3 and 18% on Se1) and 10% on Sc. Under 40 cm⁻¹ the fit can be off by tens of cm⁻¹, and can hide a weak instability. A mode can be low because its atoms are heavy, so these shares needn't show which atom is held most loosely.", "A separate calculation of its harmonic spectrum, by frozen waves, found no imaginary mode at its own wavevectors.", "The remaining notes are on the crystal's structure and ground state.", "At its size, the gap in r²SCAN+rVV10 is typically 20 to 40% too narrow, by our tests, and can be under half the real one."]}, "run_times": {"this_property": ["Drawing of randomly displaced supercells: 2 s on 4 vCPUs (AMD EPYC).", "r²SCAN+rVV10 single point, 122 runs: from 6 s (36 atoms, 2×2×2 k-mesh) to 54 s (60 atoms, 9 k-points) on 16 vCPUs, summing to 36 min.", "r²SCAN DFPT permittivity and Born charges with their ground state (12 atoms, 72 k-points, further k-points of its own for the field's response): 2.6 min on 16 vCPUs (Intel Xeon).", "phono3py and FourPhonon, phonon Boltzmann transport with three-phonon scattering and randomly sampled four-phonon processes, after a fit of force constants to given forces (12 atoms, 810 three-phonon q-points): 7.9 min on 16 vCPUs (AMD EPYC).", "Together these used 13 vCPU-hours."]}}